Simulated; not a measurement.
{"formula": "NaBaPtH3", "space_group": "P6_3/mmc", "property": "spin–orbit splittings at the band edges", "method": {"name": "r²SCAN with spin–orbit coupling", "program": "dft", "known_error": "In our tests on 11 semiconductors with no atom heavier than tellurium, r²SCAN's split-off energies were typically 5% under the measured ones (in Carrier and Wei, arXiv:cond-mat/0403409), while its gaps are usually too narrow, and its spin splittings have had only one test against measurement (Sakano et al., arXiv:1205.3005)."}, "notes": ["The bands, and so the gap, were made self-consistent with spin–orbit coupling, with no atom moved.", "The crystal has an inversion, which with time reversal keeps every level twofold, so no band's spins are split.", "Coordinates of k are in the reciprocal axes of the conventional cell.", "The remaining notes are on the crystal's structure and ground state.", "The gap in r²SCAN is typically 20 to 30% too narrow, by our tests."], "values": {"r²SCAN_gap_without_the_coupling_eV": 1.38, "r²SCAN_gap_with_the_coupling_eV": 1.37, "valence_top_at": "M", "conduction_bottom_at": "near k = (0, 0, 0.37)", "valence_spin_splitting_meV": 0, "valence_spin_splitting_coefficient_α_eV_Å": 0, "conduction_spin_splitting_meV": 0, "conduction_spin_splitting_coefficient_α_eV_Å": 0}, "structure": {"cell": {"a": 6.065, "c": 6.173}, "sites": [["Na", "2a", 0, 0, 0], ["Ba", "2c", "1/3", "2/3", 0.25], ["Pt", "2d", "1/3", "2/3", 0.75], ["H", "6h", 0.8282, 0.6564, 0.25]], "relaxed_in": "r²SCAN", "starting_structure": "a calculated one from the Alexandria database"}, "ground_state": {"method": "r²SCAN", "program": "dft", "energy_above_hull_meV_per_atom": 30, "magnetic_order": "none"}, "notes_on_the_results": {"notes": ["Without the coupling, neither edge is a threefold level that lies clear of the other bands, so no split-off energy is given."]}, "run_times": {"this_property": ["r²SCAN+SOC single point with band energies (12 atoms, 4×4×4 k-mesh, with a search for the band edges over many further k-points): 10 s on 16 vCPUs (Intel Xeon)."]}}